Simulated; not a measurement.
{"formula": "Ta2NiS5", "space_group": "Cmcm", "property": "cell", "units": {"volume": "Å³ per atom", "a": "Å", "b": "Å", "c": "Å"}, "notes": ["A calculated cell leaves out zero-point and thermal expansion, unless its method names them.", "The starting structure is a calculated one from the Materials Project, with 16 atoms in the primitive cell.", "The ground states with a U are in PBE+U (U = 6.2 eV on Ni).", "A method without structure_from relaxed the crystal itself. Its time sums all of its runs on this crystal, with any search of magnetic orders. A method with structure_from starts from that ground state, whose runs its time leaves out, and so does one with relaxed_again_from, which then relaxes the crystal by its own method. Runs on elements and free atoms, which many crystals share, are mostly left out too. Machines differ, so like runs' times can differ severalfold. K-points are counted before symmetry."], "caution": "Some of these results are doubtful; see the notes after them.", "calculated": {"the local density approximation": [{"method": "LDA", "program": "our DFT code", "values": {"volume": 18.49, "a": 3.331, "b": 11.948, "c": 14.863}, "vCPU_hours": 1.0, "longest_run": "Our DFT code, LDA single point (32 atoms, 80 k-points, spin-polarised, light settings): 41 s on 16 vCPUs (Intel Xeon)"}], "GGAs": [{"method": "AM05", "program": "VASP 6.6.1", "caution": "Some of these results are doubtful; see the notes after them.", "values": {"volume": 32.59, "a": 3.362, "b": 20.704, "c": 14.979}}, {"method": "BLYP", "program": "our DFT code", "caution": "Some of these results are doubtful; see the notes after them.", "values": {"volume": 42.3, "a": 3.518, "b": 24.753, "c": 15.544}, "vCPU_hours": 1.7, "longest_run": "Our DFT code, BLYP relaxation (16 atoms, 225 k-points, 28 steps): 2.7 min on 16 vCPUs (Intel Xeon)"}, {"method": "PBE", "program": "VASP 6.6.1", "values": {"volume": 22.14, "a": 3.425, "b": 13.614, "c": 15.192}}, {"method": "PBE", "program": "our DFT code", "values": {"volume": 22.66, "a": 3.427, "b": 13.925, "c": 15.198}, "vCPU_hours": 0.79, "longest_run": "Our DFT code, PBE single point (32 atoms, 48 k-points, spin-polarised, light settings): 26 s on 16 vCPUs (Intel Xeon)"}, {"method": "PBEsol", "program": "our DFT code", "values": {"volume": 19.64, "a": 3.361, "b": 12.49, "c": 14.967}, "vCPU_hours": 1.3, "longest_run": "Our DFT code, PBEsol single point (32 atoms, 80 k-points, spin-polarised, light settings): 58 s on 16 vCPUs (Intel Xeon)"}, {"method": "PBEsol", "program": "VASP 6.6.1", "values": {"volume": 19.39, "a": 3.353, "b": 12.379, "c": 14.947}}, {"method": "revPBE", "program": "our DFT code", "caution": "Some of these results are doubtful; see the notes after them.", "values": {"volume": 28.61, "a": 3.455, "b": 17.326, "c": 15.297}, "vCPU_hours": 0.8, "longest_run": "Our DFT code, revPBE relaxation (16 atoms, 225 k-points, 12 steps): 45 s on 16 vCPUs (Intel Xeon)"}, {"method": "RPBE", "program": "our DFT code", "caution": "Some of these results are doubtful; see the notes after them.", "values": {"volume": 26.2, "a": 3.463, "b": 15.795, "c": 15.328}, "vCPU_hours": 0.77, "longest_run": "Our DFT code, RPBE single point (16 atoms, 80 k-points, spin-polarised, light settings): 32 s on 4 vCPUs (AMD EPYC)"}], "GGAs with dispersion forces": [{"method": "BEEF-vdW", "program": "VASP 6.6.1", "values": {"volume": 21.34, "a": 3.441, "b": 13.02, "c": 15.24}}, {"method": "optB86b-vdW", "program": "VASP 6.6.1", "values": {"volume": 19.46, "a": 3.387, "b": 12.2, "c": 15.07}}, {"method": "optB88-vdW", "program": "VASP 6.6.1", "values": {"volume": 19.88, "a": 3.427, "b": 12.217, "c": 15.196}}, {"method": "PBE+D3", "program": "our DFT code", "values": {"volume": 18.96, "a": 3.375, "b": 11.969, "c": 15.022}, "vCPU_hours": 1.1, "longest_run": "Our DFT code, PBE+D3 single point with band energies (16 atoms, 160 k-points, bands at 505 k-points): 46 s on 16 vCPUs (Intel Xeon)"}, {"method": "rev-vdW-DF2", "program": "VASP 6.6.1", "values": {"volume": 19.5, "a": 3.395, "b": 12.177, "c": 15.095}}, {"method": "revPBE+D3", "program": "our DFT code", "values": {"volume": 18.2, "a": 3.35, "b": 11.631, "c": 14.945}, "vCPU_hours": 1.0, "longest_run": "Our DFT code, revPBE+D3 single point with band energies (16 atoms, 225 k-points, bands at 504 k-points): 26 s on 16 vCPUs (AMD EPYC)"}, {"method": "rVV10", "program": "VASP 6.6.1", "values": {"volume": 20.13, "a": 3.456, "b": 12.169, "c": 15.313}}, {"method": "vdW-DF-cx", "program": "VASP 6.6.1", "values": {"volume": 19.26, "a": 3.367, "b": 12.205, "c": 14.995}}, {"method": "vdW-DF2", "program": "VASP 6.6.1", "values": {"volume": 21.78, "a": 3.539, "b": 12.611, "c": 15.617}}, {"method": "vdW-DF3-opt2", "program": "VASP 6.6.1", "values": {"volume": 19.28, "a": 3.385, "b": 12.096, "c": 15.069}}], "meta-GGAs": [{"method": "LAK", "program": "VASP 6.6.1", "values": {"volume": 21.02, "a": 3.477, "b": 12.62, "c": 15.332}}, {"method": "MS2", "program": "VASP 6.6.1", "values": {"volume": 20.97, "a": 3.403, "b": 13.091, "c": 15.065}}, {"method": "OFR2", "program": "VASP 6.6.1", "values": {"volume": 20.03, "a": 3.401, "b": 12.513, "c": 15.062}}, {"method": "revTPSS", "program": "VASP 6.6.1", "values": {"volume": 22.73, "a": 3.365, "b": 14.415, "c": 14.992}}, {"method": "r²SCAN", "program": "our DFT code", "values": {"volume": 20.74, "a": 3.433, "b": 12.746, "c": 15.169}, "vCPU_hours": 1.2, "longest_run": "Our DFT code, r²SCAN single point (32 atoms, 60 k-points, spin-polarised, light settings): 39 s on 16 vCPUs (Intel Xeon)"}, {"method": "r²SCAN", "program": "VASP 6.6.1", "values": {"volume": 20.73, "a": 3.433, "b": 12.745, "c": 15.165}}, {"method": "r²SCAN", "program": "ABINIT 10.8.3", "values": {"volume": 20.86, "a": 3.438, "b": 12.793, "c": 15.181}}, {"method": "r²SCAN+D3", "program": "our DFT code", "values": {"volume": 19.56, "a": 3.413, "b": 12.148, "c": 15.099}, "vCPU_hours": 1.0, "longest_run": "Our DFT code, r²SCAN+D3 single point with band energies (16 atoms, 160 k-points, bands at 503 k-points): 46 s on 16 vCPUs (Intel Xeon)"}, {"method": "r²SCAN+D4", "program": "our DFT code", "values": {"volume": 19.95, "a": 3.421, "b": 12.334, "c": 15.128}, "vCPU_hours": 1.0, "longest_run": "Our DFT code, r²SCAN+D4 single point (32 atoms, 90 k-points, spin-polarised, light settings): 40 s on 16 vCPUs (Intel Xeon)"}, {"method": "r²SCAN+rVV10", "program": "our DFT code", "values": {"volume": 19.7, "a": 3.415, "b": 12.221, "c": 15.107}, "vCPU_hours": 1.3, "longest_run": "Our DFT code, r²SCAN+rVV10 single point (32 atoms, 60 k-points, spin-polarised, light settings): 39 s on 16 vCPUs (Intel Xeon)"}, {"method": "r²SCAN-L", "program": "VASP 6.6.1", "values": {"volume": 20.71, "a": 3.439, "b": 12.689, "c": 15.189}}], "functionals with a Hubbard U": [{"method": "PBE+U", "program": "our DFT code", "values": {"volume": 22.9, "a": 3.444, "b": 13.947, "c": 15.257}, "vCPU_hours": 0.72, "longest_run": "Our DFT code, PBE+U single point (16 atoms, 96 k-points, spin-polarised, light settings): 32 s on 4 vCPUs (AMD EPYC)"}], "hybrid functionals": [{"method": "B3LYP", "program": "our DFT code", "caution": "Some of these results are doubtful; see the notes after them.", "values": {"volume": 36.09, "a": 3.489, "b": 21.523, "c": 15.378}, "vCPU_hours": 7.3, "longest_run": "Our DFT code, B3LYP relaxation (16 atoms, 40 k-points, 23 steps): 7.3 min on 16 vCPUs (AMD EPYC)"}, {"method": "HSE06", "program": "our DFT code", "values": {"volume": 22.24, "a": 3.425, "b": 13.745, "c": 15.118}, "vCPU_hours": 6.3, "longest_run": "Our DFT code, HSE06 single point (16 atoms, 40 k-points, spin-polarised): 9.7 min on 16 vCPUs (Intel Xeon)"}, {"method": "HSE06+D3", "program": "our DFT code", "values": {"volume": 18.48, "a": 3.376, "b": 11.721, "c": 14.943}, "vCPU_hours": 4.7, "longest_run": "Our DFT code, HSE06+D3 single point (16 atoms, 40 k-points, spin-polarised): 3.8 min on 16 vCPUs (AMD EPYC)"}, {"method": "HSEsol", "program": "our DFT code", "values": {"volume": 20.07, "a": 3.392, "b": 12.62, "c": 15.001}, "vCPU_hours": 14, "longest_run": "Our DFT code, HSEsol relaxation (16 atoms, 40 k-points, 7 steps): 17 min on 16 vCPUs (Intel Xeon)"}, {"method": "PBE0", "program": "our DFT code", "values": {"volume": 22.33, "a": 3.425, "b": 13.803, "c": 15.117}, "vCPU_hours": 5.2, "longest_run": "Our DFT code, PBE0 single point (16 atoms, 40 k-points, spin-polarised): 5.5 min on 16 vCPUs (Intel Xeon)"}, {"method": "r²SCAN0", "program": "our DFT code", "values": {"volume": 20.71, "a": 3.424, "b": 12.822, "c": 15.098}, "vCPU_hours": 4.3, "longest_run": "Our DFT code, r²SCAN0 single point (16 atoms, 40 k-points, spin-polarised): 4.7 min on 16 vCPUs (AMD EPYC)"}, {"method": "r²SCANh", "program": "our DFT code", "values": {"volume": 20.75, "a": 3.43, "b": 12.781, "c": 15.144}, "vCPU_hours": 4.6, "longest_run": "Our DFT code, r²SCANh single point (16 atoms, 40 k-points, spin-polarised): 4.2 min on 16 vCPUs (AMD EPYC)"}]}, "without_a_value": [{"methods": ["SCAN in VASP"], "why": "Our set-up doesn't run it."}], "notes_on_the_results": {"notes_on_several_methods": [{"methods": ["AM05", "BLYP", "revPBE", "RPBE", "B3LYP"], "note": "Its relaxation moved far from the starting structure, so its bonding may differ from the real crystal's."}, {"methods": ["AM05", "BLYP", "revPBE", "RPBE", "B3LYP"], "note": "Its layers, chains or molecules are all but unbound in this functional, so its volume probably depends on where the relaxation stopped."}]}}